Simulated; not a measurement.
{"formula": "NH4K5Zn4Sn5S17", "space_group": "I-4m2", "property": "surface energy and band edges", "of": {"face": "(1 1 0)", "terminations": ["2 S, with 2 H at 0.80 Å beneath it as cut", "4 S, with 2 Sn at 0.56 Å beneath it as cut"]}, "method": {"name": "r²SCAN+rVV10 on a slab", "program": "dft"}, "notes": ["The cut breaks 8.8 K–S (3.13 to 3.98 Å) and 2.2 Sn–S (2.47 Å) bonds per nm², for the two new faces together.", "The slab's two sides differ, so its energy and stress are their means, and any pair of numbers is in the order of the terminations.", "The slab is bare and stoichiometric. A learned potential (PET-OMat) chose its cut and starting positions, from which r²SCAN+rVV10 relaxed it, with its middle held.", "The values leave out spin–orbit coupling.", "The remaining notes are on the crystal's structure and ground state.", "The gap in r²SCAN+rVV10 is typically 20 to 30% too narrow, by our tests."], "caution": "Some of these results are doubtful; see the notes after them.", "structure": {"cell": {"a": 13.813, "c": 9.343}, "sites": [["K", "2a", 0, 0, 0], ["K", "8g", 0.2636, 0.2636, 0], ["Zn", "8i", 0.1386, 0, 0.3583], ["Sn", "2c", 0, 0.5, 0.25], ["Sn", "8i", 0.224, 0, 0.7285], ["N", "2d", 0, 0.5, 0.75], ["H", "8i", 0.44, 0, 0.1855], ["S", "2b", 0, 0, 0.5], ["S", "8i", 0.2825, 0, 0.4886], ["S", "8i", 0.3585, 0, 0.9022], ["S", "16j", 0.1363, 0.1428, 0.7872]], "relaxed_in": "r²SCAN+rVV10", "starting_structure": "a measured one from the Crystallography Open Database", "slab": {"atoms": 108, "thickness_A": 29.3, "surface_cell": {"a": 9.34, "b": 10.83, "gamma": 64.4}}}, "values": {"mean_surface_energy_J_per_m2": null, "ionisation_energy_eV": null, "electron_affinity_eV": null}, "ground_state": {"method": "r²SCAN+rVV10", "program": "dft", "energy_above_hull_meV_per_atom": 17, "magnetic_order": "none"}, "notes_on_the_results": {"notes": ["More than 3.5 Å below the face, neighbouring atoms move 1.2 Å against each other as the slab relaxes, so it may no longer be a piece of this crystal. So its figures are unreliable, and none is given as a value."], "on_the_method": {"known_error": "None applies, since it gives no value."}}, "run_times": {"this_property": ["The learned potential PET-OMat, first guess at the structure, which DFT may not use (36 atoms): 12 s on 4 vCPUs (AMD EPYC).", "The learned potential PET-OMat, screening and relaxations of candidate slabs, 5 runs: from 1.9 min (at most 128 atoms, 1 face) to 15 min (at most 128 atoms, 9 faces) on 16 vCPUs, summing to 39 min.", "r²SCAN+rVV10 single point, 17 runs: from 20 s (36 atoms, 24 k-points) to 6.5 min (108 atoms, 25 k-points, cell with vacuum) on 16 vCPUs, summing to 45 min.", "r²SCAN+rVV10 single point, 2 runs (36 atoms): 74 s (16 k-points) and 87 s (18 k-points) on 4 vCPUs (Intel Xeon).", "r²SCAN+rVV10 single point (180 atoms, 15 k-points, cell with vacuum): 9.2 min on 32 vCPUs (Intel Xeon).", "r²SCAN+rVV10 relaxation in a fixed cell, 5 runs (cell with vacuum): from 66 s (108 atoms, 4 k-points, 7 steps) to 9.0 min (108 atoms, 16 k-points, 14 steps) on 16 vCPUs, summing to 16 min.", "r²SCAN+rVV10 single point with band energies, 3 runs: from 24 s (36 atoms, 3×3×3 k-mesh, bands at 1 k-point) to 7.9 min (108 atoms, 30 k-points, bands at 14 k-points, cell with vacuum) on 16 vCPUs, summing to 14 min.", "HSE06 single point with band energies (36 atoms, 3×3×3 k-mesh, bands at 2 k-points): 81 s on 32 vCPUs (Intel Xeon).", "HSE06 single point (72 atoms, 2 k-points, cell with vacuum): 61 s on 16 vCPUs (AMD EPYC).", "Together these used 36 vCPU-hours.", "These runs were for 5 cuts of its faces together."]}}